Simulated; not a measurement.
{"material": "amorphous SiO₂/largely crystalline HfO₂ with an oxide layer of 75% Sc and 25% Mg", "family": "dipole layers between amorphous silica and largely crystalline hafnia", "design": {"dopant": "Mg", "codopant": "Sc", "share": 75}, "added_cations_1e14_per_cm2": {"Mg": 1.81, "Sc": 5.44}, "method": "Learned potentials made this structure. NEP89 quenched the two films, and PET-MAD relaxed them, and then, with every mass set to 25 u, melted the middle of the stack at 5000 K, held it at 3200 K for 4.5 ps, cooled it to 1400 K in 9 ps and then to 100 K, and relaxed it. r²SCAN at 500 eV (PAW, Γ point, dipole correction) then relaxed it for up to 12 steps, towards 0.12 eV/Å. Atoms tagged 0 stayed where the potentials put them, and those tagged 2 moved as one body. The undoped stacks' and crystalline oxides' values were calculated beforehand in the DFT code, with the same PAW files. A threshold shift is the vacuum step of a blank, which is the same stack with a layer of HfO₂, less this stack's.", "check_against_measurements": "This method missed its check: for six elements, differences between mean shifts were 0.32 V off, where 0.25 was allowed and predicting no change gives 0.44. That supports a large change's direction, and not its size. The other quantities are unchecked. Measured with Sc alone, in other stacks: −0.05 V for a whole film of its oxide, with fixed charge taken out (Adachi et al., ECS Transactions 11(4), 157, 2007).", "limits": "There is no silicon channel, gate metal or fixed charge, and the layer was put at the interface by hand. The potentials have no explicit long-range electrostatics. PET-MAD's energies favour large dipoles more than r²SCAN's do, so it probably exaggerates differences between layers. The slab's free faces can set its gap. The melt's height is fixed by an assumed volume for each oxide, which the added thickness mostly repeats.", "note": "This is one small glass. Its step scatters from glass to glass by 0.6 to 1.2 V, depending on the layer, so only the mean of many is a prediction. A state's shares are as the DFT code divides it among the atoms, and another division would give other shares.", "zero_of_the_shifts": "The blank only adds HfO₂ to HfO₂, which should shift nothing, yet its vacuum step lies 0.26 ± 0.05 V from that of the stack with no layer, for an unknown cause. So the zero of these shifts is unsure by about that much, and those from the blank were mostly more negative than the measured ones. This layer's mean shift is negative from the blank and positive from the stack with no layer, so the calculation doesn't show which way it moves a threshold.", "threshold_shift_of_all_cells_V": {"mean": -0.183, "standard_error": 0.07, "cells": 128, "mean_from_the_stack_with_no_layer": 0.082}, "r2SCAN": {"vacuum_step_hafnia_less_silica_eV": -2.457, "slab_gap_eV": 3.289, "highest_filled_state_shares": {"O": 0.94, "Si": 0.05, "Hf": 0.0, "Sc": 0.0, "Mg": 0.01}, "lowest_empty_state_shares": {"O": 0.39, "Si": 0.0, "Hf": 0.6, "Sc": 0.0, "Mg": 0.0}, "threshold_shift_V": 1.44, "largest_force_left_eV_per_angstrom": 0.082, "dopants": {"Mg": {"effective_coordination_number": 3.67, "oxygen_bond_angstrom": 1.917, "share_of_its_oxygens_on_Si": 0.75, "share_of_its_oxygens_on_Hf": 0.38}, "Sc": {"effective_coordination_number": 4.49, "oxygen_bond_angstrom": 2.06, "share_of_its_oxygens_on_Si": 0.39, "share_of_its_oxygens_on_Hf": 0.83}}, "Si_O_Si_bridges": 39, "oxygens_on_one_Si": 18, "O_O_bonds": 0}, "structure_from_the_learned_potentials": {"cell_angstrom": [10.5, 10.5, 29.0], "elements": "O Si O O O Si Si Si Si O O Si O O O O Si O O O O O O Si O Si O O O O O Si O O O O Si O O Si O O Si O Si Si O O O Si Si Si Si O Si Si O Si O O O Si Si O O O O O O O O O O Hf O O O Hf Hf Hf O O O Hf O O O O Hf Hf Hf Hf O Hf Hf O O O O O Hf Hf O O O Hf Hf Hf O O O O O O O Hf O O O O O O O Hf O O Hf Hf Hf O O Hf O O O O Hf O O O O O O Hf O O O O O Sc Sc Mg O O O O Sc Sc O Mg O Sc Sc", "tags": "1001110111111100000110001101011101111010101110000101000111010000011100012222111221212111111121221122212122212222111211122112121221112211221122121111111111111111111", "positions_angstrom": [[5.631, 9.653, 12.576], [4.524, 10.298, 6.013], [1.972, 4.996, 6.559], [3.187, 0.14, 9.762], [6.004, 4.099, 13.653], [6.346, 3.097, 14.925], [3.104, 3.962, 7.129], [10.479, 6.671, 12.372], [5.814, 8.537, 11.357], [9.819, 7.283, 10.997], [7.363, 7.547, 14.288], [8.838, 8.081, 14.664], [2.873, 0.995, 12.187], [9.966, 2.34, 10.618], [4.598, 0.019, 7.651], [3.506, 0.895, 5.35], [0.924, 6.164, 7.024], [7.426, 4.479, 6.406], [9.435, 8.549, 8.723], [1.448, 4.692, 10.418], [7.39, 8.272, 11.073], [1.912, 10.171, 6.954], [0.801, 6.593, 8.593], [9.848, 1.529, 6.357], [3.625, 0.666, 14.525], [9.797, 0.298, 14.018], [3.828, 8.836, 5.789], [8.107, 3.074, 12.699], [4.62, 3.964, 6.462], [4.866, 6.933, 16.314], [3.056, 6.724, 10.173], [8.601, 7.693, 10.0], [3.237, 8.404, 8.307], [6.932, 4.674, 11.009], [5.241, 9.334, 19.687], [2.661, 9.02, 11.784], [2.274, 10.491, 11.062], [7.57, 10.186, 7.606], [0.718, 0.014, 10.787], [2.565, 8.672, 6.833], [0.851, 3.11, 13.265], [9.697, 3.078, 6.764], [6.687, 3.587, 12.197], [4.67, 7.433, 12.025], [2.994, 7.393, 11.611], [2.15, 1.126, 6.233], [9.974, 0.565, 7.67], [9.91, 5.659, 6.64], [6.497, 2.114, 6.993], [2.147, 5.598, 9.392], [7.138, 0.727, 6.423], [9.786, 0.846, 10.98], [8.919, 4.444, 7.112], [8.658, 4.427, 8.73], [4.135, 9.626, 8.936], [7.301, 4.959, 9.448], [5.244, 9.067, 9.941], [3.385, 7.616, 16.218], [6.092, 4.233, 8.608], [10.015, 4.972, 15.302], [2.488, 2.455, 7.128], [8.942, 10.105, 8.488], [6.124, 3.7, 7.065], [1.508, 7.546, 6.35], [8.492, 1.073, 5.578], [5.671, 2.401, 11.713], [8.694, 0.148, 9.988], [7.63, 6.564, 9.321], [3.309, 4.565, 8.594], [6.03, 0.002, 5.477], [0.724, 1.404, 5.5], [1.682, 6.804, 12.42], [3.608, 2.769, 21.832], [5.358, 3.886, 22.114], [0.112, 5.296, 21.632], [5.352, 5.257, 23.583], [2.048, 6.535, 19.555], [7.005, 5.347, 19.477], [5.295, 2.849, 18.22], [7.111, 1.303, 23.223], [7.109, 0.046, 21.641], [8.59, 1.557, 19.486], [1.857, 0.007, 23.595], [4.873, 1.0, 12.822], [7.106, 8.02, 21.824], [3.57, 3.959, 18.079], [3.85, 1.207, 17.691], [8.851, 9.485, 19.952], [5.644, 8.145, 17.968], [3.597, 0.266, 19.51], [9.496, 3.61, 14.021], [1.557, 8.105, 18.441], [3.597, 5.297, 21.632], [7.038, 0.312, 19.469], [8.862, 3.885, 22.116], [8.855, 5.26, 23.584], [2.089, 9.271, 19.949], [5.571, 9.37, 16.046], [8.864, 0.007, 23.593], [5.359, 0.008, 23.596], [5.356, 9.138, 22.124], [3.581, 5.259, 19.568], [3.605, 0.045, 21.64], [6.107, 1.535, 14.347], [0.111, 2.77, 21.834], [3.602, 6.548, 23.217], [1.859, 3.887, 22.12], [10.398, 0.546, 19.421], [0.11, 0.047, 21.636], [0.105, 8.021, 21.827], [5.362, 2.45, 23.643], [1.851, 7.7, 23.647], [7.847, 3.255, 15.512], [5.357, 4.118, 20.006], [5.077, 6.541, 19.147], [3.61, 1.3, 23.223], [0.877, 10.397, 14.108], [10.255, 7.067, 18.79], [0.156, 9.554, 18.017], [1.861, 2.45, 23.65], [5.356, 7.697, 23.645], [1.935, 3.049, 15.968], [8.871, 4.576, 19.941], [7.104, 6.55, 23.212], [9.221, 7.738, 16.194], [7.101, 5.296, 21.628], [8.909, 8.35, 18.019], [8.857, 9.138, 22.12], [0.111, 1.299, 23.224], [5.294, 1.447, 19.803], [2.041, 6.813, 16.634], [0.245, 5.277, 19.545], [7.113, 2.771, 21.83], [8.852, 7.7, 23.644], [7.399, 6.974, 18.368], [1.84, 1.294, 19.528], [1.854, 9.138, 22.12], [3.604, 8.021, 21.833], [9.316, 0.475, 12.492], [3.357, 8.163, 14.708], [1.855, 5.258, 23.594], [8.86, 2.45, 23.65], [7.22, 9.449, 17.97], [0.104, 6.552, 23.217], [3.411, 8.663, 17.545], [5.231, 3.026, 16.105], [0.587, 4.427, 17.811], [7.049, 3.96, 18.082], [9.887, 1.704, 14.846], [8.469, 2.533, 17.468], [1.221, 4.949, 16.033], [2.512, 9.58, 13.771], [6.728, 1.405, 17.595], [8.808, 9.724, 14.683], [9.999, 7.6, 13.624], [10.401, 1.839, 17.846], [1.786, 2.726, 17.996], [5.559, 8.1, 14.56], [9.95, 5.166, 12.539], [0.341, 3.732, 11.444], [1.832, 4.019, 20.048], [5.014, 0.783, 16.031], [1.649, 1.836, 14.447]]}, "structure_after_r2SCAN": {"cell_angstrom": [10.5, 10.5, 29.0], "elements": "O Si O O O Si Si Si Si O O Si O O O O Si O O O O O O Si O Si O O O O O Si O O O O Si O O Si O O Si O Si Si O O O Si Si Si Si O Si Si O Si O O O Si Si O O O O O O O O O O Hf O O O Hf Hf Hf O O O Hf O O O O Hf Hf Hf Hf O Hf Hf O O O O O Hf Hf O O O Hf Hf Hf O O O O O O O Hf O O O O O O O Hf O O Hf Hf Hf O O Hf O O O O Hf O O O O O O Hf O O O O O Sc Sc Mg O O O O Sc Sc O Mg O Sc Sc", "tags": "1001110111111100000110001101011101111010101110000101000111010000011100012222111221212111111121221122212122212222111211122112121221112211221122121111111111111111111", "positions_angstrom": [[5.692, 9.628, 12.58], [4.524, 10.298, 6.013], [1.972, 4.996, 6.559], [3.216, 0.164, 9.754], [6.112, 4.118, 13.631], [6.488, 3.116, 14.884], [3.104, 3.962, 7.129], [10.561, 6.692, 12.34], [5.854, 8.524, 11.333], [9.852, 7.278, 10.98], [7.519, 7.547, 14.285], [8.987, 8.107, 14.652], [2.967, 0.991, 12.196], [10.054, 2.314, 10.56], [4.598, 0.019, 7.651], [3.506, 0.895, 5.35], [0.924, 6.164, 7.024], [7.426, 4.479, 6.406], [9.435, 8.549, 8.723], [1.477, 4.758, 10.452], [7.429, 8.28, 11.055], [1.912, 10.171, 6.954], [0.801, 6.593, 8.593], [9.848, 1.529, 6.357], [3.767, 0.695, 14.521], [9.925, 0.329, 14.016], [3.828, 8.836, 5.789], [8.222, 3.118, 12.67], [4.62, 3.964, 6.462], [5.045, 6.977, 16.312], [3.102, 6.741, 10.137], [8.631, 7.688, 9.986], [3.237, 8.404, 8.307], [6.97, 4.701, 11.0], [5.438, 9.401, 19.66], [2.757, 9.026, 11.767], [2.336, 10.502, 11.072], [7.57, 10.186, 7.606], [0.779, -0.014, 10.816], [2.565, 8.672, 6.833], [0.949, 3.127, 13.215], [9.697, 3.078, 6.764], [6.785, 3.6, 12.175], [4.732, 7.412, 11.988], [3.06, 7.396, 11.578], [2.15, 1.126, 6.233], [9.974, 0.565, 7.67], [9.91, 5.659, 6.64], [6.497, 2.114, 6.993], [2.167, 5.615, 9.381], [7.138, 0.727, 6.423], [9.856, 0.834, 10.97], [8.919, 4.444, 7.112], [8.658, 4.427, 8.73], [4.135, 9.626, 8.936], [7.303, 4.973, 9.431], [5.258, 9.076, 9.939], [3.569, 7.664, 16.213], [6.092, 4.233, 8.608], [10.169, 4.984, 15.303], [2.488, 2.455, 7.128], [8.942, 10.105, 8.488], [6.124, 3.7, 7.065], [1.508, 7.546, 6.35], [8.492, 1.073, 5.578], [5.783, 2.393, 11.711], [8.738, 0.133, 10.003], [7.64, 6.575, 9.304], [3.309, 4.565, 8.594], [6.03, 0.002, 5.477], [0.724, 1.404, 5.5], [1.758, 6.823, 12.405], [3.805, 2.864, 21.797], [5.555, 3.98, 22.078], [0.308, 5.39, 21.596], [5.548, 5.351, 23.547], [2.244, 6.602, 19.519], [7.208, 5.396, 19.438], [5.486, 2.911, 18.184], [7.308, 1.397, 23.187], [7.305, 0.14, 21.606], [8.785, 1.623, 19.442], [2.054, 0.101, 23.559], [4.984, 1.002, 12.809], [7.302, 8.114, 21.788], [3.764, 4.018, 18.048], [4.045, 1.261, 17.666], [9.047, 9.566, 19.922], [5.846, 8.191, 17.954], [3.791, 0.33, 19.477], [9.613, 3.651, 14.004], [1.742, 8.167, 18.419], [3.793, 5.391, 21.596], [7.235, 0.38, 19.426], [9.058, 3.979, 22.081], [9.052, 5.354, 23.548], [2.268, 9.346, 19.92], [5.761, 9.412, 16.019], [9.06, 0.101, 23.558], [5.555, 0.102, 23.561], [5.552, 9.232, 22.088], [3.776, 5.325, 19.531], [3.802, 0.14, 21.604], [6.246, 1.553, 14.313], [0.307, 2.864, 21.798], [3.798, 6.642, 23.182], [2.055, 3.981, 22.084], [10.598, 0.61, 19.374], [0.307, 0.142, 21.6], [0.301, 8.116, 21.791], [5.559, 2.544, 23.607], [2.047, 7.794, 23.611], [7.984, 3.287, 15.474], [5.552, 4.185, 19.971], [5.281, 6.596, 19.126], [3.806, 1.395, 23.187], [1.005, 10.425, 14.094], [10.44, 7.148, 18.798], [0.345, 9.618, 17.973], [2.058, 2.544, 23.615], [5.553, 7.792, 23.609], [2.098, 3.104, 15.911], [9.07, 4.634, 19.914], [7.3, 6.644, 23.177], [9.398, 7.752, 16.173], [7.298, 5.39, 21.592], [9.105, 8.405, 17.983], [9.053, 9.232, 22.084], [0.307, 1.393, 23.188], [5.485, 1.515, 19.774], [2.215, 6.873, 16.622], [0.442, 5.346, 19.502], [7.309, 2.865, 21.794], [9.048, 7.794, 23.608], [7.6, 7.035, 18.362], [2.039, 1.367, 19.48], [2.051, 9.232, 22.085], [3.8, 8.115, 21.797], [9.407, 0.504, 12.502], [3.532, 8.202, 14.699], [2.052, 5.352, 23.558], [9.056, 2.545, 23.614], [7.416, 9.501, 17.938], [0.301, 6.646, 23.181], [3.601, 8.723, 17.526], [5.402, 3.058, 16.085], [0.801, 4.506, 17.777], [7.247, 4.008, 18.051], [10.015, 1.74, 14.839], [8.652, 2.582, 17.414], [1.392, 5.005, 15.969], [2.645, 9.599, 13.766], [6.921, 1.454, 17.569], [8.949, 9.749, 14.698], [10.124, 7.65, 13.587], [10.592, 1.91, 17.807], [1.98, 2.794, 17.947], [5.725, 8.153, 14.528], [10.028, 5.195, 12.546], [0.359, 3.737, 11.401], [2.03, 4.094, 20.018], [5.177, 0.812, 16.009], [1.785, 1.877, 14.395]]}, "run_times": ["melt and quench of 2 cells with the learned potential PET-MAD, 64 runs (163 atoms): 2,967 to 6,470 s each on 4 vCPUs (AMD EPYC, Intel Xeon).", "r²SCAN relaxation, 128 runs (163 atoms): 99 to 826 s each on 16 vCPUs (AMD EPYC, Intel Xeon).", "HSE06 single point, 4 runs (163 atoms): 669 to 952 s each on 16 vCPUs (Intel Xeon)."]}